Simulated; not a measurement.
{"conductor": "NbAs (TaAs type)", "space_group": "I4_1md (109)", "shape": "a free-standing (112) film whose faces are the two unlike sides of one cut, with the upper ending in Nb", "atoms_in_the_bare_cut's_repeat": "Nb6As6", "cover_on_the_upper_face": "Cl", "nominal_thickness_nm_at_r²SCAN's_lattice": 0.68, "series": ["The (112) films of NbAs (TaAs type) whose faces are the two unlike sides of one cut, with the upper ending in Nb, with Cl on the upper face", "Covers on the 0.68 nm (112) film of NbAs (TaAs type) whose faces are the two unlike sides of one cut, with the upper ending in Nb"], "about": "The ballistic conductance counts the channels that are open along the current, with the atoms at rest. It's the most that this perfect periodic structure could pass, with ideal contacts, and isn't a resistivity: a real line conducts far less once it's longer than a mean free path, and roughness can scatter its surface's states most.", "method": "Plane-wave PAW DFT in VASP, in r²SCAN, PBEsol and RPBE, at 450 eV, with the datasets Cl, As and Nb_pv, about 13 Å of vacuum and no dipole correction. The structure is r²SCAN's, and in PBEsol and RPBE it's scaled evenly to that method's own bulk volume, without being relaxed again. The self-consistent run, which gives the work function, has a Gaussian smearing of 0.06 eV, and k-points that span 60 Å or more. In its fixed potential we took the bands and their slopes at 216 k-points in r²SCAN. Our own script then continued each level linearly across its cell of that mesh, found the chemical potential at 300 K, and averaged the number of open channels over the electrons' energies. The bulk's values are calculated likewise, along the same direction, with our tests' finer mesh and shorter step, which may still leave them a few per cent too high. The nominal thickness is that of a layer that holds the conductor's atoms at the bulk's mean volume for an atom. The adsorption energy is over the bare film and half of a molecule of Cl2, at 0 K and with no zero-point energy, so a negative one binds. 1 fΩ m² is 10⁻¹⁵ Ω m², and one quantum is 77.5 µS.", "structure_found_by": "It's a flat cut through the crystal. It keeps r²SCAN's bulk lattice along its plane, in the shortest repeat. PBEsol relaxed all its atoms, both as cut and from a shaken start with no symmetry. The shaken one ended no lower, to within 5 meV, so r²SCAN then relaxed the other. Longer repeats and other packings weren't searched, so it needn't be the lowest form, and a real film might reconstruct or break up. One Cl atom in each repeat was then set on the upper face at 6 places in turn, and the whole film was shaken and relaxed in PBEsol. Those ended up to 0.00 eV apart, and r²SCAN relaxed the lowest, in any symmetry that it nearly had and that cost it no energy. Other coverages, other orders and starts beneath the face weren't tried. The cover has one atom in each repeat of the bare film, or 3.2 per nm². It's perfectly ordered, so it changes the bands but scatters nothing. Its atoms lie 4.9 Å apart, in rows that are 6.4 Å apart and run at 0° to [1-10] and 90° to [11-1]. r²SCAN's relaxation has 0.1 eV of smearing, and k-points that span 40 Å or more. With those it also tried a start with parallel moments and one with mixed signs. The cell is 0.108 eV lower with moments, so it was relaxed again with them, and the other methods start from those. Each method's final run also started from larger moments, whose state is taken, with no further relaxation, if it's over 3 meV lower. Another magnetic order may be lower still. The bare film, with which it's compared, is magnetic.", "tests": "Our sums gave free electrons' exact conductance within 1% in one, two and three dimensions, but they can miscount at a node or a small gap, usually upwards, unless the mesh there is very fine. Several metals' bulk conductances are within about 1% of those that a second code, our DFT code, gave by another method, and CoSi's and CuAl2's within 3%. A finer mesh moved most tested bulks' by at most about 1%. In seven films, of Cu, Ru, Mo, NiAl, MoP, CoSi and NbAs, a cutoff of 600 eV, 5 Å more vacuum, denser k-points or a finer mesh for the bands moved r²SCAN's conductance by at most 1.1%, its excess energy by 0.4% and its work function by 0.03 eV (0.7%). ", "lab_check": "The conductance hasn't been checked against measurements. The work functions missed our check, on 24 clean faces of ten elements, in films of 1.5 nm or more, against Derry, Kern and Worth's recommended values (as arXiv:1902.07811 quotes them). On average r²SCAN's were 0.28 eV (5.9%) off, PBEsol's 0.20 eV (4.2%) and RPBE's 0.41 eV (8.7%), mostly too low, where our mark was 5%. Their changes between faces were 38 to 43% off, against a mark of 35%, though about 89% had the right sign.", "doubts": ["Some of these results are doubtful; see the notes after them."], "results": {"r²SCAN": {"ballistic_conductance_along": {"[1-10]": {"in_quanta_of_2e2_over_h_per_nm_of_width": 0.776, "per_area_of_the_cross_section_per_fOhm_m2": 0.0885, "the_bulk's_per_fOhm_m2": 0.0521, "over_the_bulk's": 1.7, "over_the_bare_film's": 3.36, "quanta_with_the_chemical_potential_shifted_by_eV": {"-0.2": 0.944, "-0.1": 0.491, "+0.1": 1.84, "+0.2": 2.25}, "percent_in_the_up_spin": 87, "conductivity_over_the_bulk's_if_all_states_had_one_lifetime": 0.743}, "[11-1]": {"in_quanta_of_2e2_over_h_per_nm_of_width": 0.512, "per_area_of_the_cross_section_per_fOhm_m2": 0.0584, "the_bulk's_per_fOhm_m2": 0.0291, "over_the_bulk's": 2.01, "over_the_bare_film's": 1.36, "quanta_with_the_chemical_potential_shifted_by_eV": {"-0.2": 0.773, "-0.1": 0.336, "+0.1": 1.57, "+0.2": 2.46}, "percent_in_the_up_spin": 80, "conductivity_over_the_bulk's_if_all_states_had_one_lifetime": 0.996}}, "density_of_states_at_the_chemical_potential_per_eV_and_atom_of_the_conductor": 0.223, "the_bulk's_density_of_states": 0.0445, "mean_of_the_two_faces'_work_functions_eV": 4.57, "adsorption_energy_eV_per_atom": -3.27, "moments_in_the_atoms'_spheres_muB": {"least": -0.03, "most": 0.78, "sum": 2.41}}, "PBEsol": {"lengths_scaled_by": 0.9915, "ballistic_conductance_along": {"[1-10]": {"in_quanta_of_2e2_over_h_per_nm_of_width": 2.72, "per_area_of_the_cross_section_per_fOhm_m2": 0.312, "the_bulk's_per_fOhm_m2": 0.0565, "over_the_bulk's": 5.53, "over_the_bare_film's": 0.764, "quanta_with_the_chemical_potential_shifted_by_eV": {"-0.2": 1.77, "-0.1": 2.48, "+0.1": 2.96, "+0.2": 2.98}, "percent_in_the_up_spin": 61, "conductivity_over_the_bulk's_if_all_states_had_one_lifetime": 1.97}, "[11-1]": {"in_quanta_of_2e2_over_h_per_nm_of_width": 2.89, "per_area_of_the_cross_section_per_fOhm_m2": 0.332, "the_bulk's_per_fOhm_m2": 0.0316, "over_the_bulk's": 10.5, "over_the_bare_film's": 0.791, "quanta_with_the_chemical_potential_shifted_by_eV": {"-0.2": 1.46, "-0.1": 2.73, "+0.1": 2.3, "+0.2": 2.0}, "percent_in_the_up_spin": 54, "conductivity_over_the_bulk's_if_all_states_had_one_lifetime": 5.43}}, "density_of_states_at_the_chemical_potential_per_eV_and_atom_of_the_conductor": 0.957, "the_bulk's_density_of_states": 0.0483, "mean_of_the_two_faces'_work_functions_eV": 4.6, "adsorption_energy_eV_per_atom": -3.29, "moments_in_the_atoms'_spheres_muB": {"least": -0.01, "most": 0.31, "sum": 0.57}}, "RPBE": {"lengths_scaled_by": 1.0074, "ballistic_conductance_along": {"[1-10]": {"in_quanta_of_2e2_over_h_per_nm_of_width": 1.15, "per_area_of_the_cross_section_per_fOhm_m2": 0.13, "the_bulk's_per_fOhm_m2": 0.0556, "over_the_bulk's": 2.34, "over_the_bare_film's": 1.37, "quanta_with_the_chemical_potential_shifted_by_eV": {"-0.2": 1.69, "-0.1": 1.36, "+0.1": 2.2, "+0.2": 2.46}, "percent_in_the_up_spin": 52, "conductivity_over_the_bulk's_if_all_states_had_one_lifetime": 0.843}, "[11-1]": {"in_quanta_of_2e2_over_h_per_nm_of_width": 0.984, "per_area_of_the_cross_section_per_fOhm_m2": 0.111, "the_bulk's_per_fOhm_m2": 0.0312, "over_the_bulk's": 3.57, "over_the_bare_film's": 0.839, "quanta_with_the_chemical_potential_shifted_by_eV": {"-0.2": 1.43, "-0.1": 0.993, "+0.1": 2.01, "+0.2": 2.46}, "percent_in_the_up_spin": 41, "conductivity_over_the_bulk's_if_all_states_had_one_lifetime": 1.53}}, "density_of_states_at_the_chemical_potential_per_eV_and_atom_of_the_conductor": 0.481, "the_bulk's_density_of_states": 0.0529, "mean_of_the_two_faces'_work_functions_eV": 4.43, "adsorption_energy_eV_per_atom": -2.83, "moments_in_the_atoms'_spheres_muB": {"least": -0.02, "most": 0.62, "sum": 2.03}}, "PBEsol+SOC": {"no_result": "It's magnetic in PBEsol, and we added spin–orbit coupling only where there are no moments."}}, "agreement_on_the_conductance_per_area": {"[1-10]": {"range_across_methods_as_percent_of_their_mean": 127, "it_is": "above the bulk's in every method"}, "[11-1]": {"range_across_methods_as_percent_of_their_mean": 164, "it_is": "above the bulk's in every method"}}, "inside_the_film": {"about": "In r²SCAN. The shares of the conductance along [1-10] weigh each state by its projections on the atoms' spheres, which favour d orbitals.", "layers": 6, "spacings_of_the_top_layers_in_the_bulk_and_here_A": [[0.372, 0.148], [1.893, 2.014], [0.372, 0.372]], "the_cover": {"atoms_per_nm2": 3.2, "height_over_the_conductor's_highest_atom_A": 1.87, "bonds_within_1.25_times_its_shortest_A": {"Nb": [2.55, 2.56]}, "percent_of_the_conductance": 1.3}, "percent_of_the_conductance_by_layer_from_the_top": [["Nb2", 43.8], ["As2", 5.4], ["Nb2", 22.4], ["As2", 2.0], ["Nb2", 23.5], ["As2", 1.7]]}, "structure_in_r²SCAN": {"repeat_A": [[4.9062, 0.0, 0.0], [0.0, 6.3826, 0.0]], "currents'_directions": {"[1-10]": [1.0, 0.0, 0.0], "[11-1]": [0.0, -1.0, 0.0]}, "atoms_A": [["As", 3.783, 2.056, 7.418], ["As", 2.319, 5.251, 7.399], ["Nb", 1.301, 1.184, 7.997], ["Nb", -0.106, 4.371, 7.999], ["As", 1.214, 3.058, 9.779], ["As", -0.001, -0.131, 9.784], ["Nb", 3.665, 2.156, 10.171], ["Nb", 2.463, 5.337, 10.135], ["As", 3.617, 3.99, 12.228], ["As", 2.464, 0.737, 12.105], ["Nb", 1.162, 2.997, 12.305], ["Nb", 0.001, -0.13, 12.324], ["Cl", 0.153, 1.594, 14.198]], "their_moments_muB": [-0.03, -0.03, 0.77, 0.75, -0.03, -0.02, -0.02, 0.0, -0.02, -0.01, 0.68, 0.34, 0.0]}, "notes_on_the_results": {"doubts": ["It has moments in r²SCAN, unlike the bulk in these runs. r²SCAN tends to overestimate a metal's moments, so they may be too large or spurious.", "The methods differ by over half on the largest moment, which is part of their spread.", "In r²SCAN and RPBE the conductance changes by over half within 0.1 eV of the chemical potential, so a small error in the levels would move it much.", "Of the bare film. In r²SCAN it has a gap, so only thermal carriers conduct, and their number is very unsure, as these functionals usually underestimate gaps. The work function is then counted from within that gap.", "Of the bare film. In RPBE the conductance changes by over half within 0.1 eV of the chemical potential, so a small error in the levels would move it much."]}, "run_times": ["r²SCAN relaxation of a bulk crystal, in VASP, 2 runs (4 atoms): 49 to 277 s each on 16 vCPUs (AMD EPYC).", "r²SCAN bands of a bulk crystal, in VASP (4 atoms): 8,225 s on 32 vCPUs (AMD EPYC).", "PBEsol relaxation of a bulk crystal, in VASP, 2 runs (4 atoms): 22 to 97 s each on 16 vCPUs (AMD EPYC, Intel Xeon).", "PBEsol bands of a bulk crystal, in VASP (4 atoms): 2,937 s on 32 vCPUs (AMD EPYC).", "RPBE relaxation of a bulk crystal, in VASP, 2 runs (4 atoms): 27 to 112 s each on 16 vCPUs (AMD EPYC, Intel Xeon).", "RPBE bands of a bulk crystal, in VASP (4 atoms): 5,113 s on 32 vCPUs (AMD EPYC).", "PBEsol bands with spin–orbit coupling of a bulk crystal, in VASP (4 atoms): 16,429 s on 32 vCPUs (AMD EPYC).", "PBEsol relaxation of a film, in VASP, 9 runs (12 to 13 atoms): 287 to 2,912 s each on 16 vCPUs (AMD EPYC, Intel Xeon).", "r²SCAN relaxation of a film, in VASP, 4 runs (12 to 13 atoms): 1,527 to 6,303 s each on 16 vCPUs (AMD EPYC, Intel Xeon).", "r²SCAN single point of a film, in VASP, 7 runs (12 to 13 atoms): 860 to 3,190 s each on 16 vCPUs (AMD EPYC, Intel Xeon).", "r²SCAN bands of a film, in VASP, 2 runs (12 to 13 atoms): 5,995 to 9,947 s each on 16 vCPUs (AMD EPYC).", "r²SCAN single point of a bulk crystal, in VASP (4 atoms): 578 s on 16 vCPUs (AMD EPYC).", "PBEsol bands of a film, in VASP, 2 runs (12 to 13 atoms): 2,279 to 4,992 s each on 16 vCPUs (AMD EPYC).", "PBEsol single point of a film, in VASP, 3 runs (12 to 13 atoms): 446 to 1,177 s each on 16 vCPUs (AMD EPYC, Intel Xeon).", "PBEsol single point of a bulk crystal, in VASP (4 atoms): 184 s on 16 vCPUs (AMD EPYC).", "RPBE bands of a film, in VASP, 2 runs (12 to 13 atoms): 2,090 to 4,163 s each on 16 vCPUs (AMD EPYC).", "RPBE single point of a film, in VASP, 3 runs (12 to 13 atoms): 448 to 940 s each on 16 vCPUs (AMD EPYC, Intel Xeon).", "RPBE single point of a bulk crystal, in VASP (4 atoms): 265 s on 16 vCPUs (AMD EPYC).", "PBEsol relaxation of a film, in VASP, which ended unfinished (13 atoms): 3,491 s on 16 vCPUs (AMD EPYC).", "r²SCAN relaxation of a molecule, in VASP, 2 runs (2 atoms): 20 to 36 s each on 16 vCPUs (Intel Xeon).", "r²SCAN single point of a molecule, in VASP (2 atoms): 18 s on 16 vCPUs (AMD EPYC).", "PBEsol relaxation of a molecule, in VASP, 2 runs (2 atoms): 10 to 11 s each on 16 vCPUs (Intel Xeon).", "PBEsol single point of a molecule, in VASP (2 atoms): 6 s on 16 vCPUs (Intel Xeon).", "RPBE relaxation of a molecule, in VASP, 2 runs (2 atoms): 8 to 14 s each on 16 vCPUs (AMD EPYC).", "RPBE single point of a molecule, in VASP (2 atoms): 9 s on 16 vCPUs (AMD EPYC)."]}